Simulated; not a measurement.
{"material": "amorphous SiO₂/largely crystalline HfO₂ with an oxide layer of 75% Th and 25% Ba", "family": "dipole layers between amorphous silica and largely crystalline hafnia", "design": {"dopant": "Th", "codopant": "Ba", "share": 25}, "added_cations_1e14_per_cm2": {"Ba": 1.81, "Th": 5.44}, "method": "Learned potentials made this structure. NEP89 quenched the two films, and PET-MAD relaxed them, and then, with every mass set to 25 u, melted the middle of the stack at 5000 K, held it at 3200 K for 4.5 ps, cooled it to 1400 K in 9 ps and then to 100 K, and relaxed it. r²SCAN at 500 eV (PAW, Γ point, dipole correction) then relaxed it for up to 12 steps, towards 0.12 eV/Å. Atoms tagged 0 stayed where the potentials put them, and those tagged 2 moved as one body. The undoped stacks' and crystalline oxides' values were calculated beforehand in the DFT code, with the same PAW files. A threshold shift is the vacuum step of a blank, which is the same stack with a layer of HfO₂, less this stack's.", "check_against_measurements": "This method missed its check: for six elements, differences between mean shifts were 0.32 V off, where 0.25 was allowed and predicting no change gives 0.44. That supports a large change's direction, and not its size. The other quantities are unchecked. No measured shift was compared for Ba. No measured shift was compared for Th.", "limits": "There is no silicon channel, gate metal or fixed charge, and the layer was put at the interface by hand. The potentials have no explicit long-range electrostatics. PET-MAD's energies favour large dipoles more than r²SCAN's do, so it probably exaggerates differences between layers. The slab's free faces can set its gap. The melt's height is fixed by an assumed volume for each oxide, which the added thickness mostly repeats.", "note": "This is one small glass. Its step scatters from glass to glass by 0.6 to 1.2 V, depending on the layer, so only the mean of many is a prediction. A state's shares are as the DFT code divides it among the atoms, and another division would give other shares.", "zero_of_the_shifts": "The blank only adds HfO₂ to HfO₂, which should shift nothing, yet its vacuum step lies 0.26 ± 0.05 V from that of the stack with no layer, for an unknown cause. So the zero of these shifts is unsure by about that much, and those from the blank were mostly more negative than the measured ones.", "threshold_shift_of_all_cells_V": {"mean": -0.793, "standard_error": 0.072, "cells": 128, "mean_from_the_stack_with_no_layer": -0.529}, "r2SCAN": {"vacuum_step_hafnia_less_silica_eV": -1.225, "slab_gap_eV": 3.925, "highest_filled_state_shares": {"Si": 0.0, "O": 0.96, "Hf": 0.04, "Ba": 0.0, "Th": 0.0}, "lowest_empty_state_shares": {"Si": 0.02, "O": 0.54, "Hf": 0.06, "Ba": 0.02, "Th": 0.37}, "threshold_shift_V": -0.168, "largest_force_left_eV_per_angstrom": 0.086, "dopants": {"Ba": {"effective_coordination_number": 5.09, "oxygen_bond_angstrom": 2.696, "share_of_its_oxygens_on_Si": 0.5, "share_of_its_oxygens_on_Hf": 0.58}, "Th": {"effective_coordination_number": 5.17, "oxygen_bond_angstrom": 2.312, "share_of_its_oxygens_on_Si": 0.33, "share_of_its_oxygens_on_Hf": 0.62}}, "Si_O_Si_bridges": 43, "oxygens_on_one_Si": 10, "O_O_bonds": 0}, "structure_from_the_learned_potentials": {"cell_angstrom": [10.5, 10.5, 30.0], "elements": "Si O O O O O O O O O Si Si O Si O O O O O Si O O Si Si Si O O Si O O O O O Si Si Si Si O O O Si O Si O O Si O Si O O O O O O O Si Si O O Si O Si Si O O Si O O O O O Si Hf Hf O Hf Hf O O O Hf O Hf O O O O O O O O O O O Hf Hf O O O O O O O O O O O Hf O O O Hf O Hf Hf O Hf O O Hf O Hf Hf O O Hf O O Hf O O Hf Hf O Hf O O O Hf O Hf O O Hf O Ba Th O Th Th O O O Th Th O O O O O O Th Ba O O O", "tags": "0100100000001111101000011001101000111101010101101010101100100110000111101112121222122222222111221122211212211212121112121222111221112121111212211111111111111111111111", "positions_angstrom": [[1.001, 0.464, 6.445], [0.778, 9.559, 10.407], [0.733, 9.462, 5.819], [10.414, 1.648, 6.104], [5.03, 4.765, 14.009], [9.079, 9.995, 8.783], [3.467, 5.588, 7.658], [7.79, 6.24, 5.457], [2.524, 7.428, 5.832], [0.857, 7.606, 7.77], [3.625, 1.691, 6.909], [9.263, 5.832, 6.04], [7.427, 0.655, 12.492], [4.285, 10.087, 11.461], [6.786, 3.119, 12.96], [6.108, 5.349, 11.769], [8.483, 6.362, 11.366], [1.061, 4.887, 8.007], [0.231, 10.482, 12.86], [0.24, 6.236, 8.4], [2.949, 3.075, 7.396], [9.174, 3.035, 8.137], [0.988, 7.881, 6.168], [7.086, 5.957, 10.621], [6.435, 4.724, 13.224], [4.939, 6.402, 5.509], [7.831, 2.153, 6.079], [0.024, 2.666, 11.292], [0.201, 6.423, 10.023], [4.55, 7.909, 7.589], [4.717, 1.057, 10.802], [6.599, 3.22, 8.137], [0.977, 0.293, 8.051], [2.572, 4.368, 8.27], [7.699, 2.156, 12.004], [0.043, 0.073, 9.352], [9.947, 5.591, 11.221], [7.474, 9.214, 10.698], [10.41, 6.859, 5.448], [5.436, 9.506, 12.454], [3.802, 6.824, 6.624], [7.642, 2.413, 10.417], [9.294, 2.764, 6.513], [7.674, 4.876, 9.615], [5.089, 1.95, 6.241], [7.086, 9.573, 12.234], [2.842, 4.162, 9.812], [7.906, 3.385, 9.114], [0.116, 5.4, 12.668], [3.947, 0.714, 8.142], [2.824, 10.087, 12.194], [9.305, 6.053, 7.664], [10.476, 1.477, 10.201], [6.349, 5.993, 7.619], [9.992, 4.046, 10.576], [1.157, 7.756, 14.237], [7.565, 9.588, 9.113], [6.233, 4.165, 5.682], [6.039, 7.615, 15.088], [6.339, 5.727, 6.012], [6.504, 0.295, 8.887], [4.931, 0.314, 9.317], [1.2, 9.57, 11.978], [2.498, 0.951, 5.997], [7.126, 8.416, 8.094], [6.422, 2.822, 6.55], [9.533, 4.225, 5.788], [9.261, 2.45, 12.396], [6.044, 6.982, 9.913], [4.314, 9.459, 15.918], [4.403, 9.371, 9.982], [5.906, 7.376, 8.324], [1.929, 2.937, 20.434], [8.78, 3.551, 20.239], [0.894, 1.641, 15.15], [8.818, 7.07, 24.124], [5.398, 8.402, 20.311], [1.815, 8.325, 22.539], [3.537, 9.606, 20.855], [1.818, 0.35, 22.734], [3.567, 9.737, 23.023], [5.317, 8.325, 22.541], [6.953, 5.799, 18.145], [0.07, 5.921, 24.547], [3.567, 3.114, 24.494], [8.818, 5.598, 22.738], [0.067, 8.36, 24.496], [5.316, 3.074, 22.538], [7.063, 3.113, 24.494], [7.067, 8.363, 24.499], [3.569, 0.674, 24.548], [2.993, 6.013, 17.324], [9.581, 2.309, 18.818], [7.132, 2.09, 19.868], [3.568, 4.486, 23.023], [0.067, 9.735, 23.026], [8.163, 6.482, 16.687], [8.626, 4.986, 18.903], [0.068, 3.112, 24.492], [7.066, 0.673, 24.552], [1.818, 3.075, 22.538], [2.009, 9.143, 18.701], [0.144, 3.95, 20.916], [3.568, 5.923, 24.55], [1.959, 4.064, 18.82], [8.816, 8.325, 22.541], [5.319, 0.349, 22.734], [3.247, 0.178, 18.95], [3.553, 4.238, 20.927], [5.316, 5.6, 22.735], [5.31, 4.572, 19.004], [7.067, 9.736, 23.028], [6.948, 7.058, 19.93], [1.819, 7.07, 24.121], [5.469, 3.108, 20.444], [0.152, 6.987, 20.067], [8.041, 7.285, 14.862], [8.816, 0.349, 22.739], [1.461, 1.331, 19.368], [5.318, 1.82, 24.122], [8.761, 8.803, 18.711], [8.817, 1.821, 24.123], [5.317, 7.07, 24.124], [7.066, 5.924, 24.548], [1.197, 2.88, 12.368], [6.027, 9.1, 16.752], [7.965, 9.167, 15.909], [0.068, 0.673, 24.548], [1.818, 1.822, 24.121], [5.163, 9.666, 18.708], [10.472, 9.419, 20.923], [1.665, 8.297, 20.416], [7.066, 4.486, 23.023], [10.143, 7.393, 14.77], [0.068, 4.486, 23.022], [3.93, 1.853, 19.988], [7.044, 4.353, 21.004], [7.699, 5.348, 14.017], [8.88, 7.949, 20.446], [1.82, 5.6, 22.731], [0.721, 2.025, 17.45], [3.563, 8.364, 24.493], [8.816, 3.075, 22.539], [3.499, 5.394, 19.13], [10.012, 0.479, 17.07], [0.172, 6.221, 17.526], [8.275, 0.412, 18.755], [1.378, 9.213, 14.994], [6.452, 2.574, 15.729], [10.307, 3.558, 14.338], [2.673, 1.138, 17.146], [2.322, 6.679, 14.559], [5.564, 7.279, 17.633], [9.646, 10.421, 14.889], [2.964, 0.451, 15.011], [7.103, 9.494, 20.855], [0.241, 3.782, 16.442], [1.23, 8.062, 12.603], [7.954, 8.739, 13.275], [3.551, 7.094, 20.147], [6.705, 0.732, 17.052], [4.38, 6.292, 15.695], [2.938, 4.98, 11.987], [4.678, 1.822, 14.836], [8.614, 2.126, 14.987], [6.102, 4.587, 16.6]]}, "structure_after_r2SCAN": {"cell_angstrom": [10.5, 10.5, 30.0], "elements": "Si O O O O O O O O O Si Si O Si O O O O O Si O O Si Si Si O O Si O O O O O Si Si Si Si O O O Si O Si O O Si O Si O O O O O O O Si Si O O Si O Si Si O O Si O O O O O Si Hf Hf O Hf Hf O O O Hf O Hf O O O O O O O O O O O Hf Hf O O O O O O O O O O O Hf O O O Hf O Hf Hf O Hf O O Hf O Hf Hf O O Hf O O Hf O O Hf Hf O Hf O O O Hf O Hf O O Hf O Ba Th O Th Th O O O Th Th O O O O O O Th Ba O O O", "tags": "0100100000001111101000011001101000111101010101101010101100100110000111101112121222122222222111221122211212211212121112121222111221112121111212211111111111111111111111", "positions_angstrom": [[1.001, 0.464, 6.445], [0.784, 9.519, 10.363], [0.733, 9.462, 5.819], [10.414, 1.648, 6.104], [4.972, 4.664, 13.964], [9.079, 9.995, 8.783], [3.467, 5.588, 7.658], [7.79, 6.24, 5.457], [2.524, 7.428, 5.832], [0.857, 7.606, 7.77], [3.625, 1.691, 6.909], [9.263, 5.832, 6.04], [7.382, 0.618, 12.468], [4.286, 10.011, 11.431], [6.721, 3.063, 12.875], [6.066, 5.349, 11.742], [8.463, 6.351, 11.369], [1.061, 4.887, 8.007], [0.238, 10.433, 12.818], [0.24, 6.236, 8.4], [2.949, 3.075, 7.396], [9.174, 3.035, 8.137], [0.988, 7.881, 6.168], [7.071, 5.951, 10.615], [6.371, 4.662, 13.168], [4.939, 6.402, 5.509], [7.831, 2.153, 6.079], [0.004, 2.647, 11.269], [0.182, 6.408, 10.02], [4.55, 7.909, 7.589], [4.706, 0.997, 10.812], [6.599, 3.22, 8.137], [0.977, 0.293, 8.051], [2.572, 4.368, 8.27], [7.673, 2.108, 11.962], [0.043, 0.055, 9.342], [9.922, 5.572, 11.212], [7.482, 9.185, 10.684], [10.41, 6.859, 5.448], [5.432, 9.411, 12.418], [3.802, 6.824, 6.624], [7.631, 2.377, 10.382], [9.294, 2.764, 6.513], [7.666, 4.871, 9.614], [5.089, 1.95, 6.241], [7.079, 9.528, 12.213], [2.842, 4.159, 9.808], [7.906, 3.385, 9.114], [0.089, 5.362, 12.654], [3.947, 0.714, 8.142], [2.82, 9.976, 12.149], [9.305, 6.053, 7.664], [10.472, 1.457, 10.184], [6.349, 5.993, 7.619], [9.957, 4.025, 10.563], [1.088, 7.657, 14.165], [7.565, 9.588, 9.113], [6.233, 4.165, 5.682], [6.01, 7.536, 14.95], [6.339, 5.727, 6.012], [6.504, 0.295, 8.887], [4.93, 0.295, 9.309], [1.182, 9.503, 11.936], [2.498, 0.951, 5.997], [7.126, 8.416, 8.094], [6.422, 2.822, 6.55], [9.533, 4.225, 5.788], [9.232, 2.4, 12.355], [6.037, 6.982, 9.908], [4.205, 9.263, 15.793], [4.414, 9.33, 9.938], [5.906, 7.376, 8.324], [1.921, 2.859, 20.357], [8.77, 3.456, 20.153], [0.851, 1.557, 15.105], [8.819, 6.985, 24.04], [5.4, 8.336, 20.234], [1.816, 8.24, 22.456], [3.535, 9.544, 20.766], [1.819, 0.265, 22.651], [3.568, 9.652, 22.94], [5.318, 8.24, 22.458], [6.919, 5.713, 18.051], [0.071, 5.836, 24.464], [3.568, 3.029, 24.411], [8.818, 5.513, 22.654], [0.068, 8.275, 24.413], [5.317, 2.989, 22.454], [7.064, 3.028, 24.41], [7.068, 8.278, 24.415], [3.57, 0.589, 24.464], [2.978, 5.932, 17.266], [9.564, 2.189, 18.762], [7.107, 2.006, 19.772], [3.569, 4.4, 22.94], [0.068, 9.65, 22.942], [8.156, 6.362, 16.597], [8.594, 4.889, 18.819], [0.069, 3.027, 24.409], [7.067, 0.588, 24.469], [1.819, 2.99, 22.455], [2.001, 9.065, 18.618], [0.132, 3.863, 20.829], [3.569, 5.838, 24.467], [1.944, 3.984, 18.754], [8.818, 8.24, 22.458], [5.32, 0.264, 22.65], [3.237, 0.108, 18.876], [3.546, 4.156, 20.85], [5.317, 5.514, 22.651], [5.293, 4.509, 18.936], [7.068, 9.651, 22.944], [6.921, 6.991, 19.83], [1.82, 6.985, 24.038], [5.465, 3.038, 20.362], [0.158, 6.907, 19.982], [7.997, 7.178, 14.806], [8.817, 0.264, 22.655], [1.458, 1.241, 19.304], [5.319, 1.736, 24.038], [8.774, 8.717, 18.636], [8.818, 1.736, 24.04], [5.318, 6.986, 24.04], [7.067, 5.839, 24.464], [1.167, 2.856, 12.353], [5.947, 9.052, 16.63], [7.921, 9.05, 15.872], [0.069, 0.588, 24.465], [1.82, 1.737, 24.038], [5.173, 9.588, 18.604], [10.468, 9.335, 20.842], [1.659, 8.225, 20.332], [7.067, 4.401, 22.939], [10.079, 7.29, 14.682], [0.069, 4.401, 22.939], [3.932, 1.784, 19.884], [7.04, 4.267, 20.924], [7.65, 5.239, 13.964], [8.885, 7.87, 20.362], [1.821, 5.515, 22.648], [0.698, 1.916, 17.394], [3.564, 8.279, 24.41], [8.818, 2.99, 22.456], [3.482, 5.315, 19.072], [9.946, 0.391, 16.992], [0.172, 6.124, 17.468], [8.206, 0.32, 18.63], [1.294, 9.103, 14.938], [6.36, 2.516, 15.572], [10.27, 3.476, 14.313], [2.65, 1.039, 17.072], [2.252, 6.581, 14.485], [5.565, 7.208, 17.498], [9.552, 10.335, 14.833], [2.878, 0.334, 14.94], [7.103, 9.421, 20.768], [0.228, 3.689, 16.425], [1.19, 7.984, 12.535], [7.968, 8.726, 13.257], [3.553, 7.022, 20.074], [6.63, 0.655, 16.89], [4.331, 6.263, 15.626], [2.839, 5.008, 11.982], [4.591, 1.691, 14.731], [8.556, 2.052, 14.918], [6.047, 4.513, 16.525]]}, "run_times": ["melt and quench of 2 cells with the learned potential PET-MAD, 64 runs (166 atoms): 2,287 to 4,981 s each on 4 vCPUs (AMD EPYC, Intel Xeon).", "r²SCAN relaxation, 128 runs (166 atoms): 161 to 1,592 s each on 16 vCPUs (AMD EPYC, Intel Xeon).", "HSE06 single point, 4 runs (166 atoms): 442 to 631 s each on 16 vCPUs (AMD EPYC)."]}